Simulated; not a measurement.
{"formula": "GaSe", "space_group": "C2/m", "property": "relaxed structure and formation energy", "method": {"name": "r²SCAN+rVV10", "program": "dft", "known_error": "On layered crystals in our tests, it missed measured formation enthalpies by 0.08 eV per atom and volumes by 1.9% on average. Its competing phases and elements may have used any of our builds. Put on one zero, their energies agreed within 0.13 meV per atom in nine of ten, but about one magnetic run in fifty ended in another state."}, "notes": ["A learned potential took the relaxation's first steps, and DFT finished it. No distortion of lower symmetry was looked for, except any that an order of spins or orbitals brings, so the crystal may be unstable against one.", "The hull is built from a list of measured and predicted phases of these elements, in the same method. Most of those were relaxed by a learned potential and then loosely by DFT, which in a few left the potential's cell as it was.", "The formation energy is relative to α-Ga and trigonal Se."], "caution": "Some of these results are doubtful; see the notes after them.", "values": {"formation_energy_eV_per_atom": -0.599, "energy_above_hull_meV_per_atom": 78, "cohesive_energy_eV_per_atom": 3.47, "band_gap_eV": 1.04, "gap_is_direct": false, "least_direct_gap_eV": 1.81, "density_g_per_cm3": 4.94, "volume_Å3_per_atom": 24.99, "magnetic_order": "none", "dimensions_of_bonding": 2, "is_polar": false, "nearest_neighbours_Å": {"Ga–Ga": 2.44, "Ga–Se": 2.47}, "neighbours": {"Ga": "1 Ga at 2.44 Å and 3 Se (2 at 2.47 and 1 at 2.50 Å) [GaSe₃, with angles of 96 and 100°]", "Se": "3 Ga (2 at 2.47 and 1 at 2.50 Å)"}, "lowest_mixture_of_other_formulas": [{"formula": "Ga7Se10", "space_group": "R32", "share_of_atoms": 0.85, "formation_energy_eV_per_atom": -0.69, "structure_is_by_analogy": true}, {"formula": "Ga", "share_of_atoms": 0.15}], "energy_above_that_mixture_meV_per_atom": -13}, "measured": ["Measured on GaSe (phase not stated): band gap 2.13 eV (0 K).", "Measured on GaSe (P-6m2): band gap 2.0 eV (300 K).", "Measured on GaSe (layered): band gap 2.05 eV.", "Measured on GaSe (phase not stated): density 5.03 g/cm³ (298 K).", "Measured on GaSe (hexagonal): density 5.03 g/cm³ (300 K).", "Measured on GaSe (P-6m2): formation enthalpy -0.824 eV/atom (298 K).", "Measured on GaSe (phase not stated): formation enthalpy -38 kcal/mol (298 K).", "Measured on GaSe (P-6m2): formation enthalpy -159 kJ/mol (298 K).", "Measured on GaSe (ε, P-6m2): smallest direct gap 2.03 eV (single crystal, 300 K, from excitonic lineshape fit to absorption edge, E perpendicular to c, optical absorption).", "Measured on GaSe (2H epsilon layered hexagonal, P-6m2): smallest direct gap 2.02 eV (300 K, optical absorption).", "Measured on GaSe (P-6m2): smallest direct gap 2.13 eV (10 K, quoted from Cingolani 1988).", "Measured on GaSe (P63/mmc): volume 24.13 Å³/atom (diffraction).", "Measured on GaSe (P63/mmc): volume 24.24 Å³/atom (diffraction)."], "structure": {"cell": {"a": 10.127, "b": 3.778, "c": 5.438, "beta": 106.09}, "sites": [["Ga", "4i", 0.1099, 0, 0.4491], ["Se", "4i", 0.3323, 0, 0.7948]], "relaxed_in": "r²SCAN+rVV10", "before_relaxation": {"source": "a calculated one from the Alexandria database", "space_group": "C2/m", "cell": {"a": 10.02, "b": 3.826, "c": 6.514, "beta": 104.22}, "sites": [["Ga", "4i", 0.112, 0, 0.4536], ["Se", "4i", 0.3281, 0, 0.7544]]}}, "notes_on_the_results": {"notes": ["Through its 3 Se, Ga shares edges with 2 Ga, and corners with 2 Ga (Ga–Se–Ga 100°).", "The strongest bonds, judged by their lengths, form layers, and the shortest contact between those is Se–Se at 3.51 Å.", "The crystal lies 78 meV per atom above another structure of this formula, a measured one (COD 2105478) in space group P-6m2. That structure has a formation energy of −0.676 eV per atom and 24.5 Å³ per atom, and is listed with 8 atoms in its primitive cell. On its own mesh of k-points, that structure's gap is 1.4 eV in r²SCAN+rVV10.", "No moments survive from a start with parallel spins.", "The band gap is indirect, from the zone-boundary point k = (1, 0, 0) to the zone-boundary point k = (0, 0, 0.5). The least direct gap lies at a point near k = (0.8, 0, −0.16). Here k is in the reciprocal axes of the conventional cell.", "At its size, the gap in r²SCAN+rVV10 is typically 20 to 40% too narrow, by our tests, and can be under half the real one."]}, "run_times": {"relaxation_and_ground_state": ["The learned potential PET-MAD, first guess at the structure, which DFT may not use (4 atoms): 10 s on 4 vCPUs (AMD EPYC).", "r²SCAN+rVV10 single point (4 atoms, 72 k-points, spin-polarised): 6 s on 4 vCPUs (AMD EPYC).", "r²SCAN+rVV10 relaxation, 2 runs (4 atoms): 12 s (72 k-points, 10 steps) and 12 s (100 k-points, 7 steps) on 4 vCPUs (AMD EPYC).", "r²SCAN+rVV10 relaxation (4 atoms, 392 k-points, 6 steps): 10 s on 16 vCPUs (AMD EPYC).", "r²SCAN+rVV10 single point with band energies, 5 runs (4 atoms, 100 k-points): from 6 s (bands at 11 k-points) to 13 s (bands at 165 k-points) on 4 vCPUs (AMD EPYC), summing to 40 s.", "Together these used 8.0 vCPU-minutes."]}}